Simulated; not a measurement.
{"formula": "Mg5Ag4Bi", "space_group": "P4/mmm", "property": "Bader charges", "method": {"name": "r²SCAN, with Bader's analysis of the density", "program": "our DFT code", "known_error": "In our tests on over 100 crystals, our DFT code's and VASP's mean charges of an element differed by 0.01 e in the median, and by about 0.3 e at most, in perchlorates, where our DFT code's match a calculation with all the electrons."}, "notes": ["Sites are numbered by element in the order of the structure's list, and are given only where an element's atoms differ by 0.05 e or more.", "A Bader charge is not an oxidation state: in a salt it's usually smaller, and in an alloy it also counts how the atoms share the space.", "Our own script averages the atoms' charges, and gives any maximum of the density on a bond between two like atoms of a non-metal or metalloid to those atoms.", "Electrons between the atoms, as in an electride, count as an atom's unless the density has a maximum there.", "The values leave out spin–orbit coupling."], "values": {"mean_charges_e": {"Mg": 1.53, "Ag": -1.65, "Bi": -1.05}, "charges_of_unlike_sites_e": {"Mg1": 1.55, "Mg2": 1.55, "Mg3": 1.49, "Ag1": -1.55, "Ag2": -1.75}, "mean_basin_volumes_Å3": {"Mg": 6.8, "Ag": 31.1, "Bi": 39.4}}, "structure": {"cell": {"a": 3.363, "c": 17.488}, "sites": [["Mg", "1a", 0, 0, 0], ["Mg", "2g", 0, 0, 0.1838], ["Mg", "2g", 0, 0, 0.3666], ["Ag", "2h", 0.5, 0.5, 0.0922], ["Ag", "2h", 0.5, 0.5, 0.2751], ["Bi", "1d", 0.5, 0.5, 0.5]], "relaxed_in": "r²SCAN", "starting_structure": "a calculated one from the Alexandria database"}, "ground_state": {"method": "r²SCAN", "program": "our DFT code", "energy_above_hull_meV_per_atom": 60, "magnetic_order": "none"}, "run_times": {"this_property": ["Our DFT code, r²SCAN single point with Bader charges (10 atoms, 484 k-points): 25 s on 4 vCPUs (AMD EPYC)."]}}